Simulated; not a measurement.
{"formula": "CaOsSi", "space_group": "P4/nmm", "property": "Mössbauer parameters", "of": {"nucleus": "189Os"}, "method": {"name": "r²SCAN", "program": "dft", "known_error": "These runs use's own PAW data, which differ from the ground state's."}, "notes": ["The parameters are for atoms at rest. Velocities are for the γ ray of 36.2 keV. The coupling is eQVzz, for the ground level's tabulated quadrupole moment Q of +860 mb (Stone, IAEA, INDC(NDS)-0833, 2021).", "The isomer shift is against a source of ¹⁸⁹Ir, from the density at the nucleus by a straight line that is fitted to the measured shifts of 5 sites. So few sites, none of them in an alloy, make the known error itself unsure, and three of them are complex ions, which we calculated in salts of our own choice. We haven't compared this nucleus's calculated couplings with measured ones.", "Spin–orbit coupling is left out, which can move the gradients at and beside Os. In our tests it moved some heavy elements' by next to nothing, and Bi's in Bi₂Se₃ by over half."], "structure": {"origin_choice": 2, "cell": {"a": 4.243, "c": 6.746}, "sites": [["Ca", "2c", 0.25, 0.25, 0.3207], ["Os", "2a", 0.75, 0.25, 0], ["Si", "2c", 0.25, 0.25, 0.8306]], "relaxed_in": "r²SCAN", "starting_structure": "a calculated one from the Open Quantum Materials Database"}, "values": {"sites": {"Os": {"isomer_shift_mm_per_s": 0.18, "quadrupole_coupling_mm_per_s": 23.3, "Vzz_1e21_V_per_m2": 32.7, "asymmetry": 0, "Vzz_axis": "along c"}}}, "ground_state": {"method": "r²SCAN", "program": "dft", "energy_above_hull_meV_per_atom": 0, "magnetic_order": "none"}, "notes_on_the_results": {"notes": ["By Löwdin's projections in the DFT code, Os's d orbitals hold 7.34 electrons, and dxy + dx²−y² − (dxz + dyz)/2 − dz² is −0.27, with z along the axis of Vzz. These counts move charge from anions to cations, so they compare only between sites with like neighbours, and to about 0.03 electron. A positive imbalance makes Vzz more positive, but uneven p orbitals, which aren't counted, often outweigh it."]}, "run_times": {"this_property": ["r²SCAN single point with electric field gradients (6 atoms, 3,136 k-points): 20 s on 4 vCPUs (Intel Xeon).", "r²SCAN single point with electric field gradients on a coarser k-mesh as a check (6 atoms, 1,536 k-points): 36 s on 4 vCPUs (Intel Xeon).", "r²SCAN single point (6 atoms, 720 k-points): 22 s on 4 vCPUs (Intel Xeon).", "Together these used 5.2 vCPU-minutes."]}}